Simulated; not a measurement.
{"formula": "Sc2Pd2Zn3", "space_group": "C2/m", "property": "plasma frequency and Fermi velocity", "method": {"name": "r²SCAN", "program": "The DFT code and BoltzTraP2 26.3.1", "known_error": "In our tests on 28 metals, its plasma frequencies missed the measured ones by 13% in the median and were mostly too high, most of all in the magnets Fe and FeSn, at 1.7 and 2.6 times the measured."}, "notes": ["BoltzTraP2 interpolated the bands from 1357 irreducible k-points. The sums over the Fermi surface are at 300 K, without spin–orbit coupling. The plasma frequency is Drude's, unscreened. All electrons are taken to have one mean free path λ, which isn't calculated. Correlations that make electrons heavier are left out."], "structure": {"cell": {"a": 9.075, "b": 4.211, "c": 6.537, "beta": 110.22}, "sites": [["Sc", "4i", 0.3567, 0, 0.2335], ["Pd", "4i", 0.353, 0, 0.8012], ["Zn", "2a", 0, 0, 0], ["Zn", "4i", 0.1189, 0, 0.4368]], "relaxed_in": "r²SCAN", "starting_structure": "a calculated one from the Alexandria database"}, "values": {"plasma_frequency_eV": 4.45, "rms_fermi_velocity_1e5_m_per_s": 4.94, "resistivity_times_mean_free_path_1e-16_ohm_m2": 13.1, "lowest_plasma_frequency_eV": 3.63, "highest_plasma_frequency_eV": 5.13, "resistivity_times_mean_free_path_along_best_axis_1e-16_ohm_m2": 10.4, "resistivity_times_mean_free_path_along_worst_axis_1e-16_ohm_m2": 19.4}, "ground_state": {"method": "r²SCAN", "program": "dft", "energy_above_hull_meV_per_atom": 14, "magnetic_order": "none"}, "notes_on_the_results": {"notes": ["The plasma frequency is 5.13 eV along b, 4.44 at 14° from the normal to the ab plane and 3.63 at 14° from a, with a root mean square of 4.45. On their own k-mesh, these sums have 0.52 states per eV and atom at the Fermi level.", "The resistivity times λ is 10.4 × 10⁻¹⁶ Ω m² along b, 12.4 at 18° from the normal to the ab plane and 19.4 at 18° from a, with a harmonic mean of 13.1."]}, "run_times": {"this_property": ["r²SCAN single point with band energies, 5 runs (7 atoms, 400 k-points): from 9 s (bands at 205 k-points) to 19 s (bands at 1,357 k-points) on 16 vCPUs (AMD EPYC), summing to 67 s.", "BoltzTraP2, band interpolation and Boltzmann transport, 3 runs (7 atoms, 5 bands): from 5 s (205 irreducible k-points) to 10 s (1,357 irreducible k-points) on 4 vCPUs (AMD EPYC), summing to 21 s.", "Together these used 19 vCPU-minutes."]}}